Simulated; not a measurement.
{"formula": "Ba6RhAg3", "space_group": "P2_1/c", "property": "relaxed structure and formation energy", "method": {"name": "r²SCAN", "program": "dft", "known_error": "On alloys and other crystals with few anions or none in our tests, it missed measured formation enthalpies by 0.05 eV per atom and volumes by 1.5% on average. Its competing phases and elements may have used any of our builds. Put on one zero, their energies agreed within 0.13 meV per atom in nine of ten, but about one magnetic run in fifty ended in another state."}, "notes": ["A learned potential took the relaxation's first steps, and DFT finished it. No distortion of lower symmetry was looked for, except any that an order of spins or orbitals brings, so the crystal may be unstable against one.", "The hull is built from a list of measured and predicted phases of these elements, in the same method. Most of those were relaxed by a learned potential and then loosely by DFT, which in a few left the potential's cell as it was.", "In our tests the cohesive energies of 22 transition metals missed by 0.4 eV per atom on average, and a compound carries its elements' errors in proportion.", "The states at the Fermi level are averaged over about 0.1 eV.", "A label such as Ba1 counts that element's sites, in the structure's order.", "The formation energy is relative to bcc Ba, fcc Rh and fcc Ag.", "Our list of phases has no other structure of this formula, so none was compared."], "caution": "Some of these results are doubtful; see the notes after them.", "structure": {"cell": {"a": 8.014, "b": 8.856, "c": 13.939, "beta": 122.34}, "sites": [["Ba", "4e", 0.0947, 0.0454, 0.2391], ["Ba", "4e", 0.2299, 0.6976, 0.0708], ["Ba", "4e", 0.3735, 0.1688, 0.0619], ["Rh", "2a", 0, 0, 0], ["Ag", "2d", 0.5, 0, 0.5], ["Ag", "4e", 0.3081, 0.1094, 0.7592]], "relaxed_in": "r²SCAN", "before_relaxation": {"source": "a calculated one from the Alexandria database", "space_group": "P2_1/c", "cell": {"a": 8.012, "b": 8.953, "c": 14.048, "beta": 122.16}, "sites": [["Ba", "4e", 0.0936, 0.0467, 0.2402], ["Ba", "4e", 0.2269, 0.6961, 0.0704], ["Ba", "4e", 0.3778, 0.1687, 0.0616], ["Rh", "2a", 0, 0, 0], ["Ag", "2d", 0.5, 0, 0.5], ["Ag", "4e", 0.3107, 0.1105, 0.7583]]}}, "values": {"formation_energy_eV_per_atom": -0.207, "energy_above_hull_meV_per_atom": 42, "cohesive_energy_eV_per_atom": 2.83, "band_gap_eV": 0.0, "states_at_fermi_level_per_eV_per_atom": 0.7, "unenhanced_sommerfeld_coefficient_mJ_per_K2_per_mol_of_atoms": 1.66, "density_g_per_cm3": 4.97, "volume_Å3_per_atom": 41.79, "magnetic_order": "ferromagnetic", "kind_of_order_is_decided_in_this_method": false, "net_moment_μB_per_formula_unit": 0.44, "dimensions_of_bonding": 3, "is_polar": false, "nearest_neighbours_Å": {"Ba–Rh": 3.02, "Ba–Ag": 3.32}, "neighbours": {"Ba1": "1 Rh at 3.02 Å and 3 Ag (1 at 3.36, 1 at 3.44 and 1 at 3.52 Å)", "Ba2": "1 Rh at 3.10 Å, 4 Ag (1 at 3.32, 2 at 3.59 and 1 at 4.37 Å) and 5 Ba at 4.31 to 4.36 Å", "Ba3": "1 Rh at 3.03 Å and 4 Ag at 3.36 to 4.00 Å", "Rh": "6 Ba (2 at 3.02, 2 at 3.03 and 2 at 3.10 Å) [octahedron]", "Ag1": "6 Ba (2 at 3.32 and 4 at 3.36 Å) [octahedron, angles 86 to 94°]", "Ag2": "8 Ba at 3.44 to 4.37 Å"}, "lowest_mixture_of_other_formulas": [{"formula": "BaAg", "space_group": "Pnma", "share_of_atoms": 0.6, "formation_energy_eV_per_atom": -0.267, "structure_is_from": "the Materials Project"}, {"formula": "Ba3Rh", "space_group": "C2/m", "share_of_atoms": 0.4, "formation_energy_eV_per_atom": -0.224, "structure_is_by_analogy": true}], "energy_above_that_mixture_meV_per_atom": 42}, "notes_on_the_results": {"notes": ["The magnetic order is undecided, since no order with opposed spins was tried. DFT often gives a metal weak moments that the real one lacks, so this one's may not be real."]}, "run_times": {"relaxation_and_ground_state": ["The learned potential PET-MAD, first guess at the structure, which DFT may not use (20 atoms): 11 s on 4 vCPUs (AMD EPYC).", "r²SCAN single point (20 atoms, 12 k-points, spin-polarised): 71 s on 4 vCPUs (Intel Xeon).", "r²SCAN single point, 3 runs (20 atoms, 40 k-points, light settings): from 11 s to 57 s (spin-polarised) on 16 vCPUs (Intel Xeon), summing to 1.7 min.", "r²SCAN relaxation, 2 runs (20 atoms, spin-polarised): 3.8 min (120 k-points, 2 steps) and 4.3 min (60 k-points, 6 steps) on 16 vCPUs (Intel Xeon).", "r²SCAN single point with band energies (20 atoms, 120 k-points, bands at 102 k-points, spin-polarised): 91 s on 16 vCPUs (AMD EPYC).", "Together these used 3.1 vCPU-hours."]}}